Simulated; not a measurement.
{"formula": "RbYbCl3", "space_group": "P6_3/mmc", "property": "band gap", "method": {"name": "HSE06, without phonons or spin–orbit coupling, but for the values that name the coupling", "program": "dft", "known_error": "In our tests on two compounds of divalent ytterbium, HSE06's gap without spin–orbit coupling was 0.3 and 0.85 eV narrower than the measured one."}, "notes": ["The change that spin–orbit coupling makes to the gap is from HSE06 made self-consistent with it.", "HSE06 puts ytterbium's filled 4f levels too high, so a gap that starts from them is too narrow, and far too narrow with the coupling.", "The remaining notes are on the crystal's structure and ground state.", "r²SCAN binds trivalent Yb too weakly, by about 0.6 eV for each Yb atom beyond its usual error, and divalent YbCl₂ by 0.4, in our tests against measurement.", "r²SCAN puts ytterbium's filled 4f states too high, so the real gap may be much wider than r²SCAN's."], "caution": "The crystal's structure or ground state is in some doubt; see the notes after the results.", "values": {"band_gap_eV": 2.6, "gap_type": "indirect, but nearly direct", "valence_top_at": "K", "conduction_bottom_at": "Γ", "least_direct_gap_eV": 2.61, "least_direct_gap_at": "Γ", "band_gap_with_spin_orbit_eV": 1.98, "gap_type_with_spin_orbit": "direct, or nearly so", "least_direct_gap_with_spin_orbit_eV": 1.98}, "structure": {"cell": {"a": 7.194, "c": 6.695}, "sites": [["Rb", "2c", "1/3", "2/3", 0.25], ["Yb", "2a", 0, 0, 0], ["Cl", "6h", 0.8301, 0.6602, 0.25]], "relaxed_in": "r²SCAN+rVV10", "starting_structure": "a calculated one from the Alexandria database"}, "ground_state": {"method": "r²SCAN+rVV10", "program": "dft", "energy_above_hull_meV_per_atom": 72, "band_gap_eV": 0.45, "band_gap_with_spin_orbit_eV": 0.0, "magnetic_order": "none"}, "notes_on_the_results": {"notes": ["The remaining notes are on the crystal's structure and ground state.", "The crystal lies 72 meV per atom above another structure of this formula, one built by analogy with a form of RbSrCl₃, in space group Pnma.", "Spin–orbit coupling takes the ground state's density of states at the Fermi level from 0.00 to 1.39 per eV per atom."]}, "run_times": {"this_property": ["HSE06 single point with band energies, 3 runs (10 atoms): from 39 s (36 k-points, bands at 2 k-points) to 90 s (4×4×4 k-mesh, bands at 2 k-points) on 16 vCPUs (Intel Xeon), summing to 3.1 min.", "HSE06+SOC single point (10 atoms, 36 k-points): 5.4 min on 16 vCPUs (Intel Xeon).", "Together these used 2.3 vCPU-hours."]}}